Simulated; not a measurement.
{"formula": "MoTe2", "space_group": "R3m", "property": "shifts of the vibrations at Γ with pressure", "method": {"name": "harmonic modes at Γ, from force constants by displacements in r²SCAN+rVV10, in cells with 2% less and more volume, with the shape and atoms relaxed", "program": "The DFT code, with our own scripts for the modes and their slopes", "known_error": "In our tests on 14 insulators without moments, half of 62 measured slopes, all under 10 cm⁻¹ per GPa, were met within 0.4, and nine in ten within 1.1."}, "notes": ["A Grüneisen parameter is −d ln ν/d ln V, and a slope is that times the frequency over the bulk modulus, both at zero pressure and 0 K.", "In our tests, two codes' Grüneisen parameters differed by up to 0.15 for lines above 170 cm⁻¹, and mostly by up to 0.4 for those from 90 to 150, and none under 90 was compared. For a line near 90 cm⁻¹ that pressure softens fast, they were −5.9 and −4.4.", "Polar modes are taken at their transverse frequencies.", "The values leave out spin–orbit coupling.", "The remaining notes are on the crystal's structure and ground state.", "Without spin–orbit coupling, a narrow gap in r²SCAN+rVV10 of a compound of Sb, Te, Hg or Tl can be too wide as well as too narrow."], "values": {"highest_mode_slope_cm-1_per_GPa": 1.4, "highest_mode_gruneisen_parameter": 0.15, "least_gruneisen_parameter_of_modes_from_50_cm-1": 0.15, "modes": [{"frequency_cm-1": 120, "symmetry": "E", "allowed_in": "Raman and infrared", "gruneisen_parameter": 0.4, "slope_cm-1_per_GPa": 1.6, "kinetic_energy_and_motion": "Te 100%"}, {"frequency_cm-1": 178, "symmetry": "A1", "allowed_in": "Raman and infrared", "gruneisen_parameter": 0.51, "slope_cm-1_per_GPa": 2.9, "kinetic_energy_and_motion": "Te 100%"}, {"frequency_cm-1": 238, "symmetry": "E", "allowed_in": "Raman and infrared", "gruneisen_parameter": 0.23, "slope_cm-1_per_GPa": 1.8, "kinetic_energy_and_motion": "Mo 73%, Te 27%; stretches Mo–Te"}, {"frequency_cm-1": 289, "symmetry": "A1", "allowed_in": "Raman and infrared", "gruneisen_parameter": 0.15, "slope_cm-1_per_GPa": 1.4, "kinetic_energy_and_motion": "Mo 73%, Te 27%; stretches Mo–Te"}], "bulk_modulus_GPa": 32, "percent_change_of_axes_for_1_percent_of_volume": {"a": 0.13, "c": 0.75}}, "measured": ["Measured on MoTe2 (P63/mmc): bulk modulus 39.41 GPa (powder, synchrotron X-ray diffraction in a diamond anvil cell)."], "structure": {"cell": {"a": 3.546, "c": 21.336}, "sites": [["Mo", "3a", 0, 0, 0], ["Te", "3a", 0, 0, 0.2494], ["Te", "3a", 0, 0, 0.4174]], "relaxed_in": "r²SCAN+rVV10", "starting_structure": "a calculated one from the Alexandria database"}, "ground_state": {"method": "r²SCAN+rVV10", "program": "dft", "energy_above_hull_meV_per_atom": 0, "magnetic_order": "none"}, "notes_on_the_results": {"notes": ["A separate calculation of its harmonic spectrum, by frozen waves, found no imaginary mode at its own wavevectors."]}, "run_times": {"this_property": ["r²SCAN+rVV10 relaxation in a fixed cell, 5 runs (3 atoms, 578 k-points): from 5 s (1 step) to 9 s (3 steps) on 4 vCPUs (AMD EPYC), summing to 35 s.", "r²SCAN+rVV10 finite-difference Γ-point phonons with their ground state, 3 runs (3 atoms, 338 k-points): 14 s each on 16 vCPUs (AMD EPYC), summing to 42 s.", "Together these used 14 vCPU-minutes."]}}